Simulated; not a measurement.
{"formula": "K2PaNpN4", "space_group": "P2/m", "property": "Mössbauer parameters", "of": {"nucleus": "237Np"}, "method": {"name": "r²SCAN", "program": "dft", "known_error": "In our tests its isomer shifts missed 6 measured ones by 6 mm/s on average, of a range of 92."}, "notes": ["The parameters are for atoms at rest. They are calculated with harder PAW data than usual. Velocities are for the γ ray of 59.54 keV. The coupling is eQVzz, for the ground level's tabulated quadrupole moment Q of +3886 mb (Stone, IAEA, INDC(NDS)-0833, 2021).", "The isomer shift is against NpAl₂, from the density at the nucleus by a straight line that is fitted to the measured shifts of 6 sites. So few sites, of which only one is in a metal, make the known error itself unsure. The one of Np(VI) was missed by 16 mm/s when it was left out of the fit. We haven't compared this nucleus's calculated couplings with measured ones.", "Spin–orbit coupling is left out, which can move the gradients at and beside Pa and Np. In our tests it moved some heavy elements' by next to nothing, and Bi's in Bi₂Se₃ by over half.", "The gradients are those of the magnetic state, whose order, uneven filling of the orbitals or slight distortion can give a site a gradient or an asymmetry that the structure's symmetry forbids.", "The remaining notes are on the crystal's structure and ground state.", "Few compounds of Pa have been made, so a missing competing phase is likelier than usual.", "A partly filled 5f shell has several states in r²SCAN, and a calculation can end in one that is up to 0.1 eV per atom above the lowest, with another gap and another ranking of the magnetic orders.", "The ground state's moments on neptunium are the spins alone, without the orbital moments that spin–orbit coupling brings. The real moments on neptunium, and their order, may be quite different, or they may vanish.", "r²SCAN puts the filled 5f levels of neptunium too high and the empty ones too low, so the real gap may be much wider than r²SCAN's.", "With spin–orbit coupling a gap in r²SCAN is usually too narrow, so it needn't be nearer the real one than the gap without.", "r²SCAN can choose the wrong magnetic order, or give one to a crystal that really has none."], "caution": "The crystal's structure or ground state is in some doubt; see the notes after the results.", "values": {"sites": {"Np": {"isomer_shift_mm_per_s": -25, "quadrupole_coupling_mm_per_s": null}}}, "structure": {"cell": {"a": 6.064, "b": 3.647, "c": 6.615, "beta": 105.75}, "sites": [["K", "1a", 0, 0, 0], ["K", "1e", 0.5, 0.5, 0], ["Pa", "1f", 0, 0.5, 0.5], ["Np", "1g", 0.5, 0, 0.5], ["N", "2m", 0.2408, 0, 0.6607], ["N", "2n", 0.2642, 0.5, 0.3359]], "relaxed_in": "r²SCAN", "starting_structure": "a calculated one from the Alexandria database"}, "ground_state": {"method": "r²SCAN", "program": "dft", "energy_above_hull_meV_per_atom": 32, "magnetic_order": "ferromagnetic", "kind_of_order_is_decided_in_this_method": false}, "notes_on_the_results": {"notes": ["At Np the calculation gives a quadrupole coupling eQVzz of +132.28 mm/s, from Vzz = +67.6 at 57° to its shortest bond (to N) and η = 0.10, with Vzz in 10²¹ V/m².", "No quadrupole coupling is given as a value, since the f shell may be partly filled, and this calculation can't be relied on for which of its orbitals are filled.", "No hyperfine field is given, since at Np it usually comes mostly from the 5f electrons' orbital moment, which needs spin–orbit coupling.", "The remaining notes are on the crystal's structure and ground state.", "The magnetic order is undecided, since the lowest states are too close to rank with confidence.", "The gap depends on the order: in r²SCAN and on the same k-points, another state, with opposed spins and no net moment, has a gap that is 0.15 eV wider."]}, "run_times": {"this_property": ["r²SCAN single point with electric field gradients (8 atoms, 288 k-points, spin-polarised, 800 eV cutoff): 77 s on 16 vCPUs (Intel Xeon)."]}}